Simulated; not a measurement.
{"formula": "Cr2MnGaN", "space_group": "Pmm2", "property": "Bader charges", "method": {"name": "r²SCAN, with Bader's analysis of the density", "program": "our DFT code", "known_error": "In our tests on over 100 crystals, our DFT code's and VASP's mean charges of an element differed by 0.01 e in the median, and by about 0.3 e at most, in perchlorates, where our DFT code's match a calculation with all the electrons."}, "notes": ["A Bader charge is not an oxidation state: in a salt it's usually smaller, and in an alloy it also counts how the atoms share the space.", "Our own script averages the atoms' charges, and gives any maximum of the density on a bond between two like atoms of a non-metal or metalloid to those atoms.", "Electrons between the atoms, as in an electride, count as an atom's unless the density has a maximum there.", "The remaining notes are on the crystal's structure and ground state.", "A non-collinear magnetic order, of which none was calculated, may be lower.", "r²SCAN can give a metal moments that are too large, or that the real one lacks, and can choose the wrong order.", "r²SCAN puts the magnetic metals Cr, Fe and Co too low in energy beside many of their compounds, so this crystal's energy above the hull may be too high."], "structure": {"cell": {"a": 3.953, "b": 4.005, "c": 3.957}, "sites": [["Cr", "1a", 0, 0, 0], ["Cr", "1b", 0, 0.5, 0.4509], ["Mn", "1c", 0.5, 0, 0.537], ["Ga", "1d", 0.5, 0.5, 0.9971], ["N", "1a", 0, 0, 0.5014]], "relaxed_in": "r²SCAN", "starting_structure": "a calculated one from the Alexandria database"}, "values": {"mean_charges_e": {"Cr": 0.8, "Mn": 0.75, "Ga": -0.65, "N": -1.7}, "mean_basin_volumes_Å3": {"Cr": 11.5, "Mn": 11.5, "Ga": 18.5, "N": 9.7}}, "ground_state": {"method": "r²SCAN", "program": "our DFT code", "energy_above_hull_meV_per_atom": 73, "magnetic_order": "antiferromagnetic"}, "notes_on_the_results": {"notes": ["The remaining notes are on the crystal's structure and ground state.", "The crystal's relaxation began in space group P4/mmm with 5 atoms in the primitive cell, and didn't keep that symmetry."]}, "run_times": {"this_property": ["Our DFT code, r²SCAN single point with Bader charges (10 atoms, 700 k-points, spin-polarised): 40 s on 16 vCPUs (AMD EPYC)."]}}